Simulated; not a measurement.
{"material": "Nb5GaSn2", "space_group": "I4/mcm (140)", "method": "Plane-wave PAW DFT in our DFT code, on a perfect, fully ordered crystal, which may really be disordered, or stable only at another pressure or temperature. The main method, r²SCAN, relaxed it at 0 K within its space group, and searched its primitive cell for a lower electronic or magnetic state. Its Fermi surface is in r²SCAN, PBEsol, LAK (the meta-GGA of Lebeda, Aschebrock and Kümmel), HSE06 and r²SCAN with spin–orbit coupling, all from that structure and any moments, with no further search. Spin–orbit coupling is left out unless it's named. The interpolated bands were cut into sheets at a row of energies, for a thermal mean at 295 K, and Chambers's formula was summed over the electrons' semiclassical orbits on them, without magnetic breakdown. Except in any section on phonons, the scattering isn't calculated. Every state is assumed to have either the same mean free path λ or the same relaxation time, whose size then cancels from the weak-field Hall coefficient. In r²SCAN, PBEsol, LAK, HSE06 and r²SCAN with spin–orbit coupling the sheets are the program's coarser ones, since the run with the usual ones failed. The Hall tensors for assumed scattering in r²SCAN, PBEsol, LAK, HSE06 and r²SCAN with spin–orbit coupling, at 295 K, and any bands' parts of them, come instead from further runs, in which our own code summed the weak-field limit of Chambers's formula over the sheets' triangles, with no orbits. Those sheets were cut at the usual accuracy.", "definitions": "The Hall tensor R is that of E = (R B) × J, and is negative for electrons. Its mean is a third of its trace. The Hall density is 1/|eR|, from that mean, and counts the carriers only for a single round pocket. ρλ is the resistivity times an equal path, and its mean is that of the mean conductivity. The Hall mobility is the size of the mean R over the mean resistivity, so in an anisotropic metal it mixes directions. It's left out where the anisotropy is extreme, or puts it above the mobility for every choice of axes. The ballistic conductance is per area of the named plane. x lies along a, y in the plane of a and b, and z at right angles to both.", "tests": "Our tests, as shares of a Hall tensor's largest component (or of 0.5e-10 m³/C, if that is more), for assumed scattering: in the main method, finer meshes and sheets moved about 4,000 metals' tensors at 0 K by a median 0.3%, about one in 100 by over 10%, and the worst by 56%. Our own sum over the triangles stands in for the orbits where the usual sheets failed, where ρλ differs over tenfold between directions, or where the tensors at 0 and 295 K lie very far apart. In PBEsol, VASP with BoltzTraP2 repeated 131 cells of up to 8 atoms within a median 2.5% for equal paths and 5% for equal times, though a tenth were over about 20% off, and the worst 73%. The finer settings moved the mean transverse magnetoresistance at 100 T nm by a median 0.3% of itself and up to 20%, where it's over 0.001%. HSE06's k-mesh is twice as coarse as the others', and neither it nor the phonons' meshes were tested.", "lab_check": "Our Hall coefficients missed their lab check, which was fixed beforehand for equal paths. In 15 nonmagnetic compounds at room temperature, two of them silicides and none an aluminide, the main method's differed from the measured ones by a median 59%, with one sign wrong, and 5 of 14 elements' signs were wrong too. For equal times the compounds' differed by 57%, with no sign wrong. With the phonons' own scattering they differed by 39%, with no sign wrong, in the 14 that gave a value. Most of the measurements are of films or were read off figures, and three doubtful ones were left out. Other studies of three of our worst misses, which we looked for only afterwards, differ from those used by up to tenfold and lie nearer to ours, so these figures may overstate our errors up to twofold.", "doubts": ["Some of these results are doubtful; see the notes after them."], "with_the_phonons'_scattering": "Its phonons weren't calculated, so its stability is unchecked too.", "Hall_coefficient_at_295_K_for_assumed_scattering_1e-10_m3_C": {"r²SCAN": {"equal_mean_free_paths": {"field along a": 0.448, "field along c": -5.77, "mean": -1.62}, "equal_relaxation_times": {"field along a": 2.24, "field along c": -17.5, "mean": -4.33}}, "PBEsol": {"equal_mean_free_paths": {"field along a": 0.165, "field along c": -6.03, "mean": -1.9}, "equal_relaxation_times": {"field along a": 1.65, "field along c": -17.8, "mean": -4.83}}, "LAK": {"equal_mean_free_paths": {"field along a": 1.86, "field along c": -6.51, "mean": -0.93}, "equal_relaxation_times": {"field along a": 2.9, "field along c": -17.2, "mean": -3.81}}, "HSE06": {"equal_mean_free_paths": {"field along a": 0.468, "field along c": -7.14, "mean": -2.07}, "equal_relaxation_times": {"field along a": 1.96, "field along c": -17.3, "mean": -4.48}}, "r²SCAN with spin–orbit coupling": {"equal_mean_free_paths": {"field along a": -0.215, "field along c": -7.07, "mean": -2.5}, "equal_relaxation_times": {"field along a": 1.04, "field along c": -20.6, "mean": -6.18}}}, "its_mean_for_equal_paths": {"sign": "All 5 methods with a value have it negative, though they share that assumption.", "range_across_methods_1e-10_m3_C": 1.57, "as_percent_of_their_mean_size": 87.0}, "from_that_mean": {"r²SCAN": {"sign": "as of electrons", "Hall_density_1e22_per_cm3": 3.84, "Hall_density_per_atom": 0.705, "Hall_mobility_for_each_nm_of_path_cm2_V_s": 0.75}, "PBEsol": {"sign": "as of electrons", "Hall_density_1e22_per_cm3": 3.29, "Hall_density_per_atom": 0.604, "Hall_mobility_for_each_nm_of_path_cm2_V_s": 0.873}, "LAK": {"sign": "as of electrons", "Hall_density_1e22_per_cm3": 6.71, "Hall_density_per_atom": 1.23, "Hall_mobility_for_each_nm_of_path_cm2_V_s": 0.422}, "HSE06": {"sign": "as of electrons", "Hall_density_1e22_per_cm3": 3.02, "Hall_density_per_atom": 0.554, "Hall_mobility_for_each_nm_of_path_cm2_V_s": 0.92}, "r²SCAN with spin–orbit coupling": {"sign": "as of electrons", "Hall_density_1e22_per_cm3": 2.5, "Hall_density_per_atom": 0.459, "Hall_mobility_for_each_nm_of_path_cm2_V_s": 1.06}}, "by_band_in_r²SCAN_for_equal_paths": {"about": "The bands near the Fermi level, upwards in energy, but for those with next to no part. Two that a screw axis sticks together on a face of the zone count as one.", "bands": [{"percent_of_the_conductivity": 0.4, "part_of_the_mean_Hall_coefficient_1e-10_m3_C": 0.356}, {"percent_of_the_conductivity": 1.4, "part_of_the_mean_Hall_coefficient_1e-10_m3_C": 1.0}, {"percent_of_the_conductivity": 13.2, "part_of_the_mean_Hall_coefficient_1e-10_m3_C": 3.02}, {"percent_of_the_conductivity": 37.9, "part_of_the_mean_Hall_coefficient_1e-10_m3_C": 3.42}, {"percent_of_the_conductivity": 37.3, "part_of_the_mean_Hall_coefficient_1e-10_m3_C": -7.14}, {"percent_of_the_conductivity": 9.8, "part_of_the_mean_Hall_coefficient_1e-10_m3_C": -2.27}, {"percent_of_the_conductivity": 0.0, "part_of_the_mean_Hall_coefficient_1e-10_m3_C": -0.01}]}, "magnetoresistance": {"about": "The rise of the resistivity in a field, in % and to no finer than 0.001, for equal paths. It depends only on the field times the path. A mean is over fields and currents along x, y and z. These values have no lab check.", "transverse_mean": {"r²SCAN": {"100 T nm": 4.6, "1000 T nm": 78.0}, "PBEsol": {"100 T nm": 4.5, "1000 T nm": 81.0}, "LAK": {"100 T nm": 4.8, "1000 T nm": 73.0}, "HSE06": {"100 T nm": 4.9, "1000 T nm": 74.0}, "r²SCAN with spin–orbit coupling": {"100 T nm": 3.5, "1000 T nm": 70.0}}, "longitudinal_mean": {"r²SCAN": {"100 T nm": 2.2, "1000 T nm": 23.0}, "PBEsol": {"100 T nm": 2.3, "1000 T nm": 24.0}, "LAK": {"100 T nm": 2.2, "1000 T nm": 22.0}, "HSE06": {"100 T nm": 2.3, "1000 T nm": 21.0}, "r²SCAN with spin–orbit coupling": {"100 T nm": 1.4, "1000 T nm": 20.0}}, "in_r²SCAN_at_100_T_nm": {"field along x": {"current along x": 2.9, "current along y": 5.7, "current along z": 5.3}, "field along y": {"current along x": 5.7, "current along y": 2.9, "current along z": 5.3}, "field along z": {"current along x": 2.7, "current along y": 2.7, "current along z": 0.79}}}, "Fermi_surface": {"r²SCAN": {"rho_lambda_1e-16_ohm_m2": {"along a": 27.2, "along c": 15.4, "mean": 21.7}, "mean_speed_1e5_m_s": 3.63, "ballistic_conductance_1e15_S_m2": {"(001)": 0.41, "(100)": 0.285, "(110)": 0.287, "(101)": 0.404, "(111)": 0.392}}, "PBEsol": {"rho_lambda_1e-16_ohm_m2": {"along a": 27.3, "along c": 15.4, "mean": 21.7}, "mean_speed_1e5_m_s": 3.36, "ballistic_conductance_1e15_S_m2": {"(001)": 0.407, "(100)": 0.282, "(110)": 0.284, "(101)": 0.403, "(111)": 0.391}}, "LAK": {"rho_lambda_1e-16_ohm_m2": {"along a": 27.7, "along c": 15.6, "mean": 22.0}, "mean_speed_1e5_m_s": 3.77, "ballistic_conductance_1e15_S_m2": {"(001)": 0.406, "(100)": 0.281, "(110)": 0.283, "(101)": 0.399, "(111)": 0.386}}, "HSE06": {"rho_lambda_1e-16_ohm_m2": {"along a": 29.1, "along c": 15.4, "mean": 22.5}, "mean_speed_1e5_m_s": 4.44, "ballistic_conductance_1e15_S_m2": {"(001)": 0.407, "(100)": 0.27, "(110)": 0.272, "(101)": 0.398, "(111)": 0.384}}, "r²SCAN with spin–orbit coupling": {"rho_lambda_1e-16_ohm_m2": {"along a": 30.0, "along c": 16.4, "mean": 23.5}, "mean_speed_1e5_m_s": 3.48, "ballistic_conductance_1e15_S_m2": {"(001)": 0.384, "(100)": 0.259, "(110)": 0.263, "(101)": 0.377, "(111)": 0.365}}}, "at_0_K": {"Hall_coefficient_1e-10_m3_C": {"r²SCAN": {"equal_mean_free_paths": {"field along a": -3.36, "field along c": -4.79, "mean": -3.84}, "equal_relaxation_times": {"field along a": 0.249, "field along c": -20.5, "mean": -6.68}}}, "largest_change_of_a_component_with_finer_meshes_and_sheets_in_r²SCAN": {"equal_mean_free_paths": {"1e-10_m3_C": 0.2, "percent_of_the_largest_component": 4.1}, "equal_relaxation_times": {"1e-10_m3_C": 0.17, "percent_of_the_largest_component": 0.9}}}, "copper_calculated_likewise": {"Hall_coefficient_at_295_K_1e-10_m3_C": {"with_the_phonons'_scattering": {"r²SCAN": -0.399, "PBEsol": -0.389, "RPBE": -0.477}, "equal_mean_free_paths": {"r²SCAN": -0.357, "PBEsol": -0.358, "LAK": -0.35, "HSE06": -0.375}, "equal_relaxation_times": {"r²SCAN": -0.452, "PBEsol": -0.453, "LAK": -0.444, "HSE06": -0.472}}, "transverse_magnetoresistance_at_100_T_nm_percent": {"r²SCAN": 0.027, "PBEsol": 0.027, "LAK": 0.027, "HSE06": 0.028}}, "structure_in_r²SCAN": {"conventional_cell": {"lengths_A": [10.674, 10.674, 5.1581], "angles_deg": [90.0, 90.0, 90.0]}, "primitive_vectors_A": [[-5.337, 5.337, 2.579], [5.337, -5.337, 2.579], [5.337, 5.337, -2.579]], "fractional_sites": [["Nb", 0.75, 0.25, 0.5], ["Nb", 0.25, 0.75, 0.5], ["Nb", 0.2171, 0.071, 0.2881], ["Nb", 0.7829, 0.929, 0.7119], ["Nb", 0.071, 0.7829, 0.8539], ["Nb", 0.929, 0.2171, 0.1461], ["Nb", 0.7171, 0.429, 0.1461], ["Nb", 0.2829, 0.571, 0.8539], ["Nb", 0.571, 0.7171, 0.2881], ["Nb", 0.429, 0.2829, 0.7119], ["Ga", 0.25, 0.25, 0.0], ["Ga", 0.75, 0.75, 0.0], ["Sn", 0.6685, 0.1685, 0.8371], ["Sn", 0.3315, 0.8315, 0.1629], ["Sn", 0.1685, 0.3315, 0.5], ["Sn", 0.8315, 0.6685, 0.5]]}, "notes_on_the_results": {"doubts": ["In HSE06 the program warned of a possible lower state, with a gap or unpaired spins, though true metals can get that warning too. None was searched for.", "In r²SCAN its bands' parts of the mean Hall coefficient for equal paths nearly cancel, so unequal scattering could change even its sign."]}, "run_times": ["r²SCAN relaxation of the crystal, with a search for lower electronic states, in our DFT code (16 atoms): 685 s on 32 vCPUs (AMD EPYC).", "r²SCAN Fermi sheets at 295 K, with their orbits in a magnetic field, in our DFT code, in which at least one calculation stopped for want of memory: 386 s on 16 vCPUs (Intel Xeon).", "r²SCAN Fermi sheets at 295 K, with their orbits in a magnetic field, in our DFT code (16 atoms): 202 s on 16 vCPUs (Intel Xeon).", "r²SCAN Fermi sheets at 0 K, with their orbits in a magnetic field, in our DFT code, 2 runs (16 atoms): 93 to 243 s each on 16 vCPUs (Intel Xeon).", "PBEsol Fermi sheets at 295 K, with their orbits in a magnetic field, in our DFT code, in which at least one calculation stopped for want of memory: 252 s on 16 vCPUs (AMD EPYC 9755).", "PBEsol Fermi sheets at 295 K, with their orbits in a magnetic field, in our DFT code (16 atoms): 249 s on 16 vCPUs (AMD EPYC 9755).", "LAK Fermi sheets at 295 K, with their orbits in a magnetic field, in our DFT code, in which at least one calculation stopped for want of memory: 239 s on 16 vCPUs (Intel Xeon).", "LAK Fermi sheets at 295 K, with their orbits in a magnetic field, in our DFT code (16 atoms): 103 s on 16 vCPUs (AMD EPYC).", "HSE06 Fermi sheets at 295 K, with their orbits in a magnetic field, in our DFT code, in which at least one calculation stopped for want of memory: 217 s on 16 vCPUs (AMD EPYC).", "HSE06 Fermi sheets at 295 K, with their orbits in a magnetic field, in our DFT code (16 atoms): 231 s on 16 vCPUs (AMD EPYC 9755).", "r²SCAN with spin–orbit coupling Fermi sheets at 295 K, with their orbits in a magnetic field, in our DFT code, in which at least one calculation stopped for want of memory: 348 s on 16 vCPUs (AMD EPYC).", "r²SCAN with spin–orbit coupling Fermi sheets at 295 K, with their orbits in a magnetic field, in our DFT code (16 atoms): 177 s on 16 vCPUs (AMD EPYC).", "r²SCAN Fermi sheets at 295 K, for the sum over their triangles, in our DFT code (16 atoms): 845 s on 16 vCPUs (AMD EPYC).", "PBEsol Fermi sheets at 295 K, for the sum over their triangles, in our DFT code, in which at least one calculation stopped for want of memory: 140 s on 16 vCPUs (Intel Xeon).", "PBEsol Fermi sheets at 295 K, for the sum over their triangles, in our DFT code (16 atoms): 397 s on 32 vCPUs (AMD EPYC).", "LAK Fermi sheets at 295 K, for the sum over their triangles, in our DFT code (16 atoms): 617 s on 16 vCPUs (AMD EPYC).", "HSE06 Fermi sheets at 295 K, for the sum over their triangles, in our DFT code (16 atoms): 1,470 s on 16 vCPUs (AMD EPYC).", "r²SCAN with spin–orbit coupling Fermi sheets at 295 K, for the sum over their triangles, in our DFT code, in which at least one calculation stopped for want of memory: 1,252 s on 16 vCPUs (Intel Xeon).", "r²SCAN with spin–orbit coupling Fermi sheets at 295 K, for the sum over their triangles, in our DFT code (16 atoms): 2,229 s on 32 vCPUs (AMD EPYC)."]}